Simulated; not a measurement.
{"formula": "TiSn3O8", "space_group": "Immm", "property": "point defect", "of": {"defect": "Dy on Sn's site", "site": ["Sn", "2b", 0, 0.5, 0.5]}, "method": {"name": "HSE06 supercell at one k-point, with the atoms relaxed from where r²SCAN left them after a search in PBEsol, and corrected for its size, with r²SCAN's changes of energy in a larger supercell of 252 atoms, with the 4f electrons of Dy held in the core, as many as Dy³⁺ has", "program": "VASP 6.6.1, with our DFT code for the band gap and the permittivities, and pydefect 0.10.1 for the correction", "known_error": "This sort of defect wasn't checked systematically, but donors' levels deeper than 0.1 eV were 0.3 eV from measured ones on average, and anion vacancies' 0.5 eV; any level at which the 4f shell of Dy gains or loses an electron is missing, and so is any charge that needs one; it binds localised holes less deeply than our study in r²SCAN, by up to 2 eV in the widest gaps; those tests had no larger supercell and no relaxation in the hybrid."}, "notes": ["The 4f electrons of Dy are held in the core, so any band edge, level or trapping that they would bring is left out.", "This Dy has no valence electron left to give once the defect's charge is −1, so at +1 the further holes are on the host's atoms, some of which may have formed a new bond. Only the nearest neighbours are listed, so longer bonds may be left out. An element's sites are numbered in the order in which the structure lists them.", "The remaining notes are on the crystal's structure and ground state.", "The gap in r²SCAN is typically 20 to 30% too narrow, by our tests."], "caution": "Some of these results are doubtful; see the notes after them.", "structure": {"cell": {"a": 6.291, "b": 6.669, "c": 6.681}, "sites": [["Ti", "2a", 0, 0, 0], ["Sn", "2b", 0, 0.5, 0.5], ["Sn", "4f", 0.2492, 0.5, 0], ["O", "4g", 0, 0.2997, 0], ["O", "4h", 0, 0.1964, 0.5], ["O", "8m", 0.2392, 0, 0.1906]], "relaxed_in": "r²SCAN", "starting_structure": "an ordered model of a disordered alloy, made by putting other elements into a structure from the Materials Project or the Crystallography Open Database and relaxing it with the learned potential PET-OMat"}, "values": {"host_band_gap_eV": 3.78, "stable_charges": [1, 0, -1], "further_charges_may_be_stable": true, "transition_levels": [{"charges": "+1/0", "above_valence_band_eV": 0.05, "below_conduction_band_eV": 3.73}, {"charges": "0/-1", "above_valence_band_eV": 0.42, "below_conduction_band_eV": 3.37}], "capture_of_a_carrier": {"charge_before": 0, "captures": "electron", "zero_phonon_line_eV": 3.37, "relaxation_energy_eV": 1.39, "mean_phonon_energy_meV": 52, "huang_rhys_factor": 26.9, "classical_barrier_to_nonradiative_capture_eV": 0.7, "emission_peak_if_radiative_eV": 1.97, "emission_width_at_300_K_eV": 0.72}}, "ground_state": {"method": "r²SCAN", "program": "our DFT code", "energy_above_hull_meV_per_atom": 28, "magnetic_order": "none"}, "notes_on_the_results": {"notes": ["Charges from +1 to −1 were calculated, in a supercell of 96 atoms whose images lie 11.3 Å apart. There, at one mean-value k-point, away from Γ, VASP relaxed 24 defect structures with PBEsol, and then, with r²SCAN, the best at each charge that the defect held. A relaxation stops, often at its first step in the second functional, once it is predicted to gain under 4 meV more in the first or 8 meV in the second, and that gain is counted. One that runs out of steps may have up to 50 meV left. The size correction (after Kumagai and Oba) uses a static permittivity of 19 to 23 by axis. Each of two sites of Sn had its own search through the charges. The numbers here are for the site Sn1, on which the defect costs least in r²SCAN, to within 0.05 eV, at a charge of 0.", "VASP then relaxed the perfect cell and three of the defect's structures in HSE06, on the same lattice. The perfect cell's atoms moved by up to 0.01 Å, which gained 0.01 eV, and the defect's structures were given the same moves beforehand. The valence-band top is the perfect cell's highest level, moved by r²SCAN's step from its k-point to the true top. The gap of 3.78 eV is HSE06's by our DFT code on r²SCAN's structure, plus the 0.02 eV by which relaxing widened it at the cell's k-point. These values leave out spin–orbit coupling, which hardly changes the ground state's gap.", "With r²SCAN, VASP also relaxed the states that are stable or nearly so in a larger supercell, of 252 atoms whose images lie 14.8 Å apart, and corrected them likewise. That changed their energies by −0.08 eV at +1, −0.06 eV at 0 and −0.04 eV at −1. HSE06 wasn't run in that cell, and its energies at those charges are given the same changes.", "As the Fermi level rises through the gap, the defect's charge goes from +1 to 0, then −1. (+1/0) lies 0.05 eV above the valence-band top and 3.73 eV below the conduction-band bottom. (0/−1) lies 0.42 eV above the valence-band top and 3.37 eV below the conduction-band bottom.", "Counting from the valence-band top, the study from r²SCAN's energies, in HSE06's gap of 3.76 eV on r²SCAN's structure, has (0/−1) at 0.54 eV. That study's energy at a charge of 0 isn't plain r²SCAN's, whose self-interaction tends to spread a carrier. The trapped hole's energy is taken from its orbital, as calculated in the same structure without that carrier.", "At a charge of −1, it has 6 O at 2.14 to 2.23 Å, where Sn had 6 O at 2.03 to 2.07 Å. At a charge of 0, with one unpaired electron and 76% of the atoms' spin on one O, it has 6 O at 2.14 to 2.37 Å, where Sn had 6 O at 2.03 to 2.07 Å. At a charge of +1, it has 6 O at 2.06 to 2.35 Å, where Sn had 6 O at 2.03 to 2.07 Å, and lies 0.5 Å off the site, and one O atom has moved 1.0 Å off its site.", "The defect's own relaxation in HSE06 gained 0.05 eV at +1, 0.03 eV at 0 and 0.01 eV at −1. With self-interaction taken out, the study in r²SCAN traps a hole 0.54 eV from the valence-band top, at a charge of 0. Methods can differ by half an eV or more on such a carrier, even on one structure.", "At a charge of 0 the defect can capture an electron from the conduction-band bottom, which frees 3.37 eV. The atoms then move, by 3.7 amu^½ Å in mass-weighted distance, and give 1.39 eV to phonons, so the emission peaks at 1.97 eV. Of that relaxation, 0.32 eV is the correction for the cell's size, mostly for the ions' polarisation beyond it. The motion and its forces are only those within the cell. By the forces that set off that motion, the phonons' mean energy is 52 meV, and so the Huang–Rhys factor is 27. That makes the band 0.63 eV wide at half its height in the cold, and 0.72 eV at 300 K. The two states' parabolas cross 0.70 eV up, which is the classical barrier to capture without light. Any error in HSE06's gap passes into these energies. Stiff modes rule the phonons' mean energy, so the Huang–Rhys factor is a lower bound. This isn't the light of a transition within Dy's own d or f shells, which wasn't calculated. In our one test, HSE06 put the emission of C in GaN 0.6 eV too low.", "The levels on the other site are only for information, and are from r²SCAN's energies in the first supercell, counted from HSE06's valence-band top. On Sn2 it costs 0.35 eV more in mid-gap, and has (+1/0) unsettled at 0.12 eV; (0/−1) at 0.49 eV.", "No starting structure put a second hole into the first one's distortion, so a state with two may lie lower than any here, which would deepen its level or add one.", "The level (+1/0) lies so near the valence-band top that the charge +1 may not be stable. In the study in r²SCAN, the last hole at a charge of +1 is bound hardly more deeply, if at all, than one that traps itself in the perfect crystal, which gains 0.26 eV with its self-interaction avoided. So it may belong or pass to the host, and that charge may not be stable. In such a compound of Ti, HSE06's gap may be too wide as well as too narrow, and the levels' depths err with it."]}, "run_times": {"this_property": ["Our DFT code, r²SCAN single point (12 atoms, 4×4×4 k-mesh): 6 s on 4 vCPUs (Intel Xeon Platinum 8375C).", "Our DFT code, HSE06 single point with band energies (12 atoms, 4×4×4 k-mesh, bands at 1 k-point): 25 s on 16 vCPUs (Intel Xeon).", "Our DFT code, r²SCAN single point with band energies (12 atoms, 5×5×5 k-mesh, bands at 4 k-points): 8 s on 4 vCPUs (Intel Xeon 6975P-C).", "Our DFT code, r²SCAN DFPT Γ-point phonons, permittivity and Born charges with their ground state (12 atoms, 108 k-points, further k-points of its own for the field's response): 29 s on 16 vCPUs (Intel Xeon).", "pydefect, finite-size charge corrections, 41 runs: 2 to 4 s each on 4 vCPUs, summing to 90 s.", "Its runs, timed or not, include those on the perfect crystal, and the semilocal search for the defect's structures."]}}